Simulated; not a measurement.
{"step": "Ti(NH)Cl* + H* → Ti(NH)* + HCl*", "face": "TiN(100)", "about": "Part of a network of reactions for the thermal atomic layer deposition of TiN on itself. The slab was cut from the crystal at rev-vdW-DF2's lattice (a = 4.230 Å), and is 6.4 Å thick, with its lowest 50% of atoms held and N and Ti outermost. In rev-vdW-DF2 it had the lowest surface energy of 6 endings with the film's own formula, of 6 low-index faces that aren't polar, each in its smallest cell. In rev-vdW-DF2's tests of this slab with Cl, CO and an adatom, a finer k-mesh than the energies' moved an energy of adsorption by up to 0.03 eV (1.4%), a wider cell (where the site was the same) by 0.010 eV (0.5%), and more held layers by 0.12 eV (6.2%), where the percentages are of those energies' mean size. Its low work function can bring the program's warning of density in the vacuum, but 7.5 Å more vacuum moved the energies of NH₃, NH₂ and Br by under 0.001 eV (0.1% of their binding). Vibrations are taken on a rigid slab, so by the reduced mass the stretch of a bond to one of its N, other than H's, can be a quarter or more too low.", "method": "Plane-wave PAW DFT in our DFT code. rev-vdW-DF2 made the structures and vibrations, from starts that learned potentials proposed, and r²SCAN+rVV10, optB88-vdW and RPBE are single points on those structures. optB88-vdW is close kin to rev-vdW-DF2, so their agreement shows little, and RPBE has no dispersion, so it binds large fragments too weakly. A star marks what is adsorbed. Each fragment is alone in its cell on a clean face, where a film that grows is crowded and rough. Energies are electronic, with no zero-point energy unless they say so. The slab is Ti48N48, with its lowest 48 atoms held, in a cell of 1.07 nm² by 25 Å, with a dipole correction. Its k-mesh is 2×2 shifted for structures and 3×3 for energies, which are extrapolated from a Gaussian smearing of 0.2 eV. Each energy had a search for lower electronic states. rev-vdW-DF2's also tested for a magnet, and the other methods have spin only where it found one. Wavenumbers are with the slab held still, so by the reduced mass the stretch of a bond to one of its atoms is too low, by up to about half where that atom is much the lighter. Reactants and products are each at their lowest found, and apart, from runs that aren't among those timed here. Atoms count as bonded within 1.22 times the sum of their covalent radii plus 0.1 Å, and hollows of different stacking aren't told apart.", "search": "The learned potential PET-MAD began 36 scans and 80 guesses with the bonds half made, and refined the lowest. Another learned potential climbed from 32 copies of the lowest tops. DFT tried 1 of the lowest paths, and a lower one may exist. Moves between sites and conformers are taken to be faster than the step. One calculator jumped between all these structures, which is the likely cause of any warning on its trajectory's energy.", "known_errors": ["Against 15 barriers of small molecules on Ru, Rh, Ir and NiAl, derived from measurements (three are those of functionals that match molecular beams, one of them RPBE), the mean absolute error was 0.41 eV (46% of the mean size) in rev-vdW-DF2, 0.50 (55%) in r²SCAN+rVV10, 0.35 (39%) in optB88-vdW and 0.16 (18%) in RPBE. On average rev-vdW-DF2 put the 7 from the gas 0.56 eV (77%) too low, the 5 splittings on the surface 0.29 eV (31%) too low and the 3 recombinations 0.28 eV (22%) too high. In rev-vdW-DF2, 29 differences between them of over 0.2 eV (0.87 on average) were 58% off, and 86% had the right sign. So rev-vdW-DF2 missed our pass mark (0.2 eV and 25%, with differences under 50% off and 85% right in sign). RPBE met it. Trends between faces are barely tested. No measured case had a halogen, a precursor or a large ligand, or was on Mo or a silicide.", "In all 26 whole reactions that were checked against tabulated enthalpies (of metal halides, carbonyls and RuO₄), all four methods put the way from the gaseous precursor to the film too far uphill, by a mean 1.6 to 1.9 eV a molecule (47% to 57% of the mean size). Their spread doesn't show this error, and how it's shared among the steps is unknown.", "A random 162 steps were searched again on PET-MAD alone, about three times as hard and from another seed. In rev-vdW-DF2 its top was over 0.1 eV lower (about 14% of a typical barrier) in 24, and that much higher in 11. Only 10 of the lower ones were converged saddles that lead to the products, and those were at most 0.5 eV lower.", "As a test of the program alone, VASP made r²SCAN+rVV10 single points on the same structures for 1099 steps of smaller fragments without spin. Its barriers differed from our DFT code's by a mean 0.004 eV (0.6% of their mean size), and by at most 0.03."], "outcome": "The top is a saddle that was converged on DFT's forces, with a negative curvature along its mode. DFT relaxations from its two sides gave the structures before and after it. Those could stop at 0.05 eV/Å, so either may be a shelf and no true minimum. It's the highest point of a path of several stages, not all of which DFT followed.", "top_above_the_reactants_eV": {"rev-vdW-DF2": 2.38, "r²SCAN+rVV10": 2.61, "optB88-vdW": 2.48, "RPBE": 2.31, "range": "0.30 eV, 12% of their mean size (0.23 eV without RPBE)"}, "rates": {"about": "By transition-state theory, at kT/h over the highest in free energy of the top and the two sides, with no tunnelling, diffusion or count of equivalent paths. Where two fragments meet, a constant is per site, and is to be multiplied by both coverages. The adsorbate's atoms vibrate harmonically on a rigid slab, with imaginary modes and those under 50 cm⁻¹ raised to that, which understates the entropy of what is loosely bound.", "°C": [200, 300, 400], "forward": {"rev-vdW-DF2_zero_point_change_to_the_top_eV": -0.13, "rev-vdW-DF2_prefactor_over_the_top_at_300_°C_per_s": "5.4e+13", "log10_rate_constant_per_s": {"rev-vdW-DF2": [-10.4, -6.1, -3.1], "r²SCAN+rVV10": [-12.8, -8.1, -4.8], "optB88-vdW": [-11.5, -7.0, -3.8], "RPBE": [-9.6, -5.4, -2.5], "range": [3.2, 2.7, 2.3], "range_without_RPBE": [2.4, 2.0, 1.7]}}}, "in_rev-vdW-DF2": {"apart": {"Ti(NH)Cl*": "Ti to 1 N and 4 Ti; Cl to 1 Ti; N to 1 Ti", "H*": "H to 1 Ti", "Ti(NH)*": "Ti to 1 N and 4 Ti; N to 1 Ti"}, "along_the_path": {"before": {"eV_against_the_top_on_the_structures_mesh": -3.49, "parting_Ti1–Cl2_Å": 2.34, "forming_Cl2–H5_Å": 3.19, "bonded": "Ti to 1 N and 4 Ti; Cl to 1 Ti; N to 1 Ti; H to 1 Ti"}, "top": {"eV_against_the_top_on_the_structures_mesh": 0.0, "parting_Ti1–Cl2_Å": 2.4, "forming_Cl2–H5_Å": 1.59, "bonded": "Ti to 1 N and 4 Ti; N to 1 Ti"}, "after": {"eV_against_the_top_on_the_structures_mesh": -0.03, "parting_Ti1–Cl2_Å": 2.48, "forming_Cl2–H5_Å": 1.39, "bonded": "Ti to 1 N and 4 Ti; N to 1 Ti"}}, "at_the_top": {"bonds_to_the_slab_Å": {"Ti1–N(s)": [1.91], "Ti1–Ti(s)": [2.83, 2.99, 3.0, 3.02], "N3–Ti(s)": [2.04]}, "own_bonds_Å": {"Ti1–Cl2": 2.4, "Ti1–N3": 1.83, "N3–H4": 1.02, "Cl2–H5": 1.59}, "bader_charge_e": -0.21, "bader_charges_e": {"Ti1": 1.31, "Cl2": -0.55, "N3": -1.35, "H4": 0.36, "H5": 0.02}, "work_function_eV": {"clean": 3.17, "with_it": 3.68}, "d_band_centre_of_the_bonded_atoms_when_clean_eV": 0.79, "moment_of_the_cell_μB": 0.82, "largest_move_of_a_slab_atom_Å": 0.24, "wavenumbers_cm-1": "558i 47 84 92 141 155 208 259 340 344 371 401 519 710 3438", "structure_Å": "Ti1 0.00 0.00 1.93; Cl2 0.42 -2.14 2.92; N3 -0.35 1.79 2.10; H4 -0.51 2.56 2.75; H5 0.40 -2.07 4.51; Ti(s) 0.45 -2.20 -0.10; Ti(s) -0.42 2.10 0.08; Ti(s) 2.18 0.40 -0.09; Ti(s) -2.15 -0.47 -0.09; N(s) 0.01 -0.05 0.01"}}, "notes": ["HCl* has no energy, as it relaxed to Cl* + H*."], "doubts": ["Some of these results are doubtful; see the notes after them."], "notes_on_the_results": {"doubts": ["No minimum was found for HCl on this face, so the barrier leaves out the products. With HCl as a gas they lie 2.89 eV above the reactants in rev-vdW-DF2, and 0.51 eV above this top, so freeing it takes at least that much more.", "The minimum just before the top, with the reactants side by side, lies 1.13 eV below them apart, so the barrier from there is that much higher."]}, "run_times": ["a search for a fragment's poses with the learned potential PET-MAD (100 atoms): 559 s on 16 vCPUs (Intel Xeon).", "a search for a step's saddles with the learned potential PET-MAD (101 atoms): 2,530 s on 16 vCPUs (AMD EPYC).", "rev-vdW-DF2 search for a saddle and its ends in our DFT code, with the learned potential PET-MAD choosing the steps (101 atoms): 1,612 s on 16 vCPUs (AMD EPYC).", "rev-vdW-DF2 relaxation of a slab in our DFT code (96 atoms): 72 s on 16 vCPUs (Intel Xeon).", "rev-vdW-DF2 single point on a slab in our DFT code, with a search for lower electronic states, 2 runs (96 atoms): 53 to 339 s each on 16 vCPUs (AMD EPYC, Intel Xeon).", "r²SCAN+rVV10 single point on a slab in our DFT code, with a search for lower electronic states (96 atoms): 141 s on 16 vCPUs (AMD EPYC).", "optB88-vdW single point on a slab in our DFT code, with a search for lower electronic states (96 atoms): 53 s on 16 vCPUs (AMD EPYC).", "RPBE single point on a slab in our DFT code, with a search for lower electronic states (96 atoms): 125 s on 16 vCPUs (Intel Xeon).", "searches for saddles and their ends with a learned potential, and not DFT (101 atoms): 17 s on one shared H100.", "rev-vdW-DF2 single point on a slab in our DFT code, with a search for lower electronic states (101 atoms): 720 s on 32 vCPUs (Intel Xeon).", "r²SCAN+rVV10 single point on a slab in our DFT code, with a search for lower electronic states (101 atoms): 535 s on 32 vCPUs (Intel Xeon).", "optB88-vdW single point on a slab in our DFT code, with a search for lower electronic states (101 atoms): 686 s on 32 vCPUs (Intel Xeon).", "RPBE single point on a slab in our DFT code, with a search for lower electronic states (101 atoms): 370 s on 32 vCPUs (Intel Xeon).", "rev-vdW-DF2 force constants of an adsorbate by finite differences in our DFT code (101 atoms): 1,525 s on 16 vCPUs (AMD EPYC)."]}